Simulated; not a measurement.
{"formula": "HfTi4Ta", "space_group": "C2/m", "property": "orbital make-up of the electronic states", "method": {"name": "r²SCAN, with Löwdin's projections of the states", "program": "our DFT code", "known_error": "In our tests on 61 crystals, our DFT code and VASP agreed within 0.05 eV on a centre and 1 point on a share nine times in ten, but another choice of orbitals often changes a share by 10 to 60% of itself, and typically moves a centre by 0.1 eV, or by 0.3 for an early metal's d and 0.7 for a metal's p."}, "notes": ["Our DFT code projects the states on free atoms' orbitals, made orthogonal by Löwdin's method, and our own script averages over energy, so counts and shares are approximate.", "A shell's centre is the mean energy of the middle 80% of its filled states, over all its element's atoms, and its marks are the means around their 10% and 90% points. Its count includes its share of the bonds, so a formally empty shell has one too.", "Energies are from the Fermi level, and states are counted down to −17 eV. A shell may have gaps between its marks, so its centre is a mean and needn't be a level. Weight in a distant band can pull a mark far out, and the centre too.", "Densities of states are of both spins, and are converged to about 5%, except beside narrow peaks and in dips. Those at the Fermi level are averaged over about 0.1 eV, so beside a steep edge they take in its tail.", "The rest of the states lies in shells that aren't named, such as most elements' outer s, or in no orbital, as between the atoms. Most metals' empty p shells aren't projected on, so their neighbours' counts and shares take in part of that weight.", "These states are calculated without spin–orbit coupling, which would split Hf 5d and Ta 5d.", "The remaining notes are on the crystal's structure and ground state.", "r²SCAN can give a metal moments that are too large, or that the real one lacks, and can choose the wrong order."], "caution": "The crystal's structure or ground state is in some doubt; see the notes after the results.", "values": {"filled_shells": {"Hf 5d": {"electrons_per_atom": 3.2, "centre_eV": -1.44, "lower_mark_eV": -3.0, "upper_mark_eV": -0.3}, "Ti 3d": {"electrons_per_atom": 2.9, "centre_eV": -1.11, "lower_mark_eV": -2.6, "upper_mark_eV": -0.2}, "Ta 5d": {"electrons_per_atom": 4.2, "centre_eV": -1.52, "lower_mark_eV": -2.9, "upper_mark_eV": -0.4}}, "states_at_the_fermi_level_per_eV_per_atom": 1.28, "mean_states_per_eV_per_atom_in_ranges_from_the_fermi_level": {"−1.5 to 0 eV": 1.41, "−0.3 to 0 eV": 1.37, "0 to 0.3 eV": 1.26, "0 to 1.5 eV": 1.08}, "shares_at_the_fermi_level_percent": {"Ti 3d": 58, "Hf 5d": 14, "Ta 5d": 12, "the rest": 17}, "states_at_the_fermi_level_per_eV_per_atom_of_its_element": {"Hf 5d": 1.06, "Ti 3d": 1.11, "Ta 5d": 0.9}}, "structure": {"cell": {"a": 10.646, "b": 3.337, "c": 6.585, "beta": 108.18}, "sites": [["Hf", "2a", 0, 0, 0], ["Ti", "4i", 0.3261, 0, 0.1803], ["Ti", "4i", 0.3337, 0, 0.6468], ["Ta", "2c", 0, 0, 0.5]], "relaxed_in": "r²SCAN", "starting_structure": "a calculated one from the Alexandria database"}, "ground_state": {"method": "r²SCAN", "program": "our DFT code", "energy_above_hull_meV_per_atom": 99, "magnetic_order": "antiferromagnetic"}, "notes_on_the_results": {"notes": ["Within 1.5 eV of the Fermi level the density of states, per eV and atom and averaged over about 0.1 eV, is highest (2.07) at −0.80 eV. It stays above half of that from −1.13 to +0.58 eV. Within 1.5 eV of the Fermi level it is lowest (0.55) at −1.30 eV.", "The remaining notes are on the crystal's structure and ground state.", "In its magnetic order, a distortion strains the crystal by up to 1.7% and shifts atoms by up to 0.01 Å, which is averaged out in the structure that is given."]}, "run_times": {"this_property": ["Our DFT code, r²SCAN single point with density of states (12 atoms, 252 k-points, 1,573-point k-mesh for the density of states, spin-polarised): 4.4 min on 16 vCPUs (Intel Xeon)."]}}